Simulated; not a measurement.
{"material": "amorphous Si₀.₈Hf₀.₂O₂ on 4H-SiC", "family": "amorphous insulators on GaN and silicon carbide", "design": {"channel": "4H-SiC", "host": "Si", "guest": "Hf", "share": 0.2, "nitrogen": 0}, "what": "one periodic stack of amorphous Si₀.₈Hf₀.₂O₂ and 4H-SiC(0001), with two interfaces", "formula": "Hf7C120H24O82Si148", "method": "Quenched from the melt with the learned potential PET-MAD, and partly relaxed in r²SCAN with the channel's inner planes held. The barriers use this stack's line-up, HSE06 edges for the channel, and dielectric-dependent PBE0 edges for the vibrating glass. The channel is two mirrored halves, whose backs are capped with hydrogen and face each other across a gap.", "check_against_measurements": {"summary": "Barriers for holes were compared with 18 photoemission values from three groups, mostly of simple oxides on GaN. A change of insulator within one group's values was 0.63 eV off, against 1.03 eV for predicting no change, but among the metal oxides alone it was hardly better than predicting no change. Barriers for electrons failed the same check (1.6 eV off, no better than no change), and oxynitrides, the interface's own dipole and the other properties are unchecked.", "properties": {"barrier for holes": {"bar": "missed, with an error in a change of 0.63 eV, where 0.5 was allowed and predicting no change gives 1.03", "least_change_taken_as_resolved": "0.65 eV"}}, "failed": {"barrier for electrons": "an error in a change of 1.63 eV, against a bar of 0.50 and 1.60 for predicting no change"}}, "known_limit": "Against 12 measured cases on GaN and SiC, ten of this method's conduction edges were within about 0.8 eV, as often high as low. MgO's was about 3 eV too low, and that of an oxide of Al and Ti 1.5 eV too high. So a change in the barrier for electrons between insulators was no better than predicting none.", "caveats": ["By our own rule, a cell is partly crystallised if its cations' strongest Bragg peak is over half a perfect crystal's. Glassy ones have 0.15 to 0.4 of it, and some lie between.", "The hybrid's gaps of these glasses can miss those of real films by about 2 eV either way. Silica's is 9.9 eV against a measured 8.9 (Afanas'ev and Stesmans, 2000), and MgO's barriers on GaN are 2.3 eV for holes and 0.1 for electrons, against a measured 1.2 and 2.8 (Supardan and colleagues, 2019)."], "against_photoemission": "This very pair wasn't compared. In the check's SiO₂ on 4H-SiC, the insulator's conduction edge over the channel's valence edge is 0.13 eV above one group's measured value, and the barrier for holes is 0.88 eV above one group's measured value. This design may miss by another amount.", "quench_ps": 13.8, "partly_crystallised": false, "strongest_bragg_peak_of_the_cations": 0.257, "barriers_ev": {"electrons": 2.158, "holes": 3.661}, "r2scan_gap_at_one_k_point_ev": 3.046, "largest_force_left_ev_angstrom": 0.038, "structure_from_learned_potential": {"lattice_angstrom": [[9.228, 5.328, 0.0], [-9.228, 5.328, 0.0], [0.0, 0.0, 45.825]], "sites_fractional": [["Si", 0.9923, 0.5013, 0.6], ["Si", 0.1665, 0.8341, 0.5965], ["Si", 0.9997, 0.0029, 0.5964], ["Si", 0.1633, 0.3356, 0.5987], ["Si", 0.3443, 0.6698, 0.6025], ["Si", 0.3285, 0.1643, 0.5965], ["Si", 0.5029, 0.4939, 0.6007], ["Si", 0.6727, 0.8417, 0.599], ["Si", 0.503, 0.0037, 0.5988], ["Si", 0.6627, 0.3261, 0.598], ["Si", 0.8343, 0.6704, 0.596], ["Si", 0.8348, 0.1684, 0.5956], ["C", 0.1693, 0.6643, 0.5871], ["C", 0.3349, 0.9998, 0.5839], ["C", 0.1649, 0.1699, 0.5836], ["C", 0.3373, 0.5009, 0.587], ["C", 0.5023, 0.8358, 0.586], ["C", 0.4992, 0.3306, 0.5843], ["C", 0.6642, 0.6682, 0.5859], ["C", 0.8341, 0.0014, 0.5823], ["C", 0.6669, 0.1658, 0.5832], ["C", 0.8284, 0.4985, 0.5842], ["C", 0.0012, 0.8363, 0.583], ["C", 0.9992, 0.3391, 0.5844], ["Si", 0.1676, 0.6654, 0.5443], ["Si", 0.334, 0.9999, 0.5429], ["Si", 0.1661, 0.1675, 0.5428], ["Si", 0.3345, 0.5007, 0.5444], ["Si", 0.5001, 0.8335, 0.544], ["Si", 0.5, 0.3333, 0.5432], ["Si", 0.6653, 0.6668, 0.5437], ["Si", 0.8331, 0.9998, 0.5423], ["Si", 0.6664, 0.1663, 0.5426], ["Si", 0.8324, 0.499, 0.5431], ["Si", 0.0002, 0.8341, 0.5424], ["Si", 0.0, 0.3351, 0.5432], ["C", 0.1667, 0.5, 0.5295], ["C", 0.3333, 0.8333, 0.5295], ["C", 0.1667, 1.0, 0.5295], ["C", 0.3333, 0.3333, 0.5295], ["C", 0.5, 0.6667, 0.5295], ["C", 0.5, 0.1667, 0.5295], ["C", 0.6667, 0.5, 0.5295], ["C", 0.8333, 0.8333, 0.5295], ["C", 0.6667, 1.0, 0.5295], ["C", 0.8333, 0.3333, 0.5295], ["C", 0.0, 0.6667, 0.5295], ["C", 0.0, 0.1667, 0.5295], ["Si", 0.1667, 0.5, 0.4881], ["Si", 0.3333, 0.8333, 0.4881], ["Si", 0.1667, 1.0, 0.4881], ["Si", 0.3333, 0.3333, 0.4881], ["Si", 0.5, 0.6667, 0.4881], ["Si", 0.5, 0.1667, 0.4881], ["Si", 0.6667, 0.5, 0.4881], ["Si", 0.8333, 0.8333, 0.4881], ["Si", 0.6667, 1.0, 0.4881], ["Si", 0.8333, 0.3333, 0.4881], ["Si", 0.0, 0.6667, 0.4881], ["Si", 0.0, 0.1667, 0.4881], ["C", 0.1667, 0.6667, 0.4744], ["C", 0.3333, 0.0, 0.4744], ["C", 0.1667, 0.1667, 0.4744], ["C", 0.3333, 0.5, 0.4744], ["C", 0.5, 0.8333, 0.4744], ["C", 0.5, 0.3333, 0.4744], ["C", 0.6667, 0.6667, 0.4744], ["C", 0.8333, 0.0, 0.4744], ["C", 0.6667, 0.1667, 0.4744], ["C", 0.8333, 0.5, 0.4744], ["C", 0.0, 0.8333, 0.4744], ["C", 0.0, 0.3333, 0.4744], ["Si", 0.1667, 0.6667, 0.4332], ["Si", 0.3333, 0.0, 0.4332], ["Si", 0.1667, 0.1667, 0.4332], ["Si", 0.3333, 0.5, 0.4332], ["Si", 0.5, 0.8333, 0.4332], ["Si", 0.5, 0.3333, 0.4332], ["Si", 0.6667, 0.6667, 0.4332], ["Si", 0.8333, 0.0, 0.4332], ["Si", 0.6667, 0.1667, 0.4332], ["Si", 0.8333, 0.5, 0.4332], ["Si", 0.0, 0.8333, 0.4332], ["Si", 0.0, 0.3333, 0.4332], ["C", 1.0, 0.5, 0.4196], ["C", 0.1667, 0.8333, 0.4196], ["C", 0.0, 0.0, 0.4196], ["C", 0.1667, 0.3333, 0.4196], ["C", 0.3333, 0.6667, 0.4196], ["C", 0.3333, 0.1667, 0.4196], ["C", 0.5, 0.5, 0.4196], ["C", 0.6667, 0.8333, 0.4196], ["C", 0.5, 1.0, 0.4196], ["C", 0.6667, 0.3333, 0.4196], ["C", 0.8333, 0.6667, 0.4196], ["C", 0.8333, 0.1667, 0.4196], ["Si", 1.0, 0.5, 0.3782], ["Si", 0.1667, 0.8333, 0.3782], ["Si", 0.0, 0.0, 0.3782], ["Si", 0.1667, 0.3333, 0.3782], ["Si", 0.3333, 0.6667, 0.3782], ["Si", 0.3333, 0.1667, 0.3782], ["Si", 0.5, 0.5, 0.3782], ["Si", 0.6667, 0.8333, 0.3782], ["Si", 0.5, 1.0, 0.3782], ["Si", 0.6667, 0.3333, 0.3782], ["Si", 0.8333, 0.6667, 0.3782], ["Si", 0.8333, 0.1667, 0.3782], ["C", 0.1667, 0.6667, 0.3645], ["C", 0.3333, 0.0, 0.3645], ["C", 0.1667, 0.1667, 0.3645], ["C", 0.3333, 0.5, 0.3645], ["C", 0.5, 0.8333, 0.3645], ["C", 0.5, 0.3333, 0.3645], ["C", 0.6667, 0.6667, 0.3645], ["C", 0.8333, 0.0, 0.3645], ["C", 0.6667, 0.1667, 0.3645], ["C", 0.8333, 0.5, 0.3645], ["C", 0.0, 0.8333, 0.3645], ["C", 0.0, 0.3333, 0.3645], ["H", 0.1667, 0.6667, 0.3411], ["H", 0.3333, 0.0, 0.3411], ["H", 0.1667, 0.1667, 0.3411], ["H", 0.3333, 0.5, 0.3411], ["H", 0.5, 0.8333, 0.3411], ["H", 0.5, 0.3333, 0.3411], ["H", 0.6667, 0.6667, 0.3411], ["H", 0.8333, 0.0, 0.3411], ["H", 0.6667, 0.1667, 0.3411], ["H", 0.8333, 0.5, 0.3411], ["H", 0.0, 0.8333, 0.3411], ["H", 0.0, 0.3333, 0.3411], ["Si", 0.0034, 0.515, 0.9977], ["Si", 0.1678, 0.8393, 0.0011], ["Si", 0.0022, 0.0038, 0.0003], ["Si", 0.167, 0.3344, 0.0012], ["Si", 0.3338, 0.6676, 0.0013], ["Si", 0.333, 0.1708, 0.0015], ["Si", 0.4984, 0.5024, 0.0018], ["Si", 0.6696, 0.835, 0.9978], ["Si", 0.5025, 0.0059, 0.9981], ["Si", 0.6661, 0.336, 0.002], ["Si", 0.8253, 0.6624, 0.999], ["Si", 0.8346, 0.175, 0.9983], ["C", 0.1686, 0.6721, 0.014], ["C", 0.3364, 0.0043, 0.0134], ["C", 0.166, 0.168, 0.0156], ["C", 0.3318, 0.5011, 0.0148], ["C", 0.5032, 0.8381, 0.0118], ["C", 0.5, 0.3357, 0.0149], ["C", 0.6657, 0.6708, 0.014], ["C", 0.8338, 0.005, 0.0117], ["C", 0.6672, 0.1688, 0.0137], ["C", 0.8345, 0.5024, 0.0138], ["C", 0.9958, 0.8329, 0.0129], ["C", 0.0011, 0.3422, 0.0116], ["Si", 0.1664, 0.6669, 0.055], ["Si", 0.3343, 0.0008, 0.0549], ["Si", 0.1665, 0.1666, 0.0557], ["Si", 0.3329, 0.4999, 0.0555], ["Si", 0.5012, 0.8346, 0.0542], ["Si", 0.4999, 0.3336, 0.0556], ["Si", 0.6669, 0.6681, 0.0549], ["Si", 0.8331, 0.0008, 0.0541], ["Si", 0.6667, 0.1666, 0.0548], ["Si", 0.8342, 0.5006, 0.0549], ["Si", 0.9988, 0.833, 0.0546], ["Si", 0.9997, 0.3353, 0.0541], ["C", 0.1667, 0.5, 0.0686], ["C", 0.3333, 0.8333, 0.0686], ["C", 0.1667, 1.0, 0.0686], ["C", 0.3333, 0.3333, 0.0686], ["C", 0.5, 0.6667, 0.0686], ["C", 0.5, 0.1667, 0.0686], ["C", 0.6667, 0.5, 0.0686], ["C", 0.8333, 0.8333, 0.0686], ["C", 0.6667, 1.0, 0.0686], ["C", 0.8333, 0.3333, 0.0686], ["C", 0.0, 0.6667, 0.0686], ["C", 0.0, 0.1667, 0.0686], ["Si", 0.1667, 0.5, 0.1099], ["Si", 0.3333, 0.8333, 0.1099], ["Si", 0.1667, 1.0, 0.1099], ["Si", 0.3333, 0.3333, 0.1099], ["Si", 0.5, 0.6667, 0.1099], ["Si", 0.5, 0.1667, 0.1099], ["Si", 0.6667, 0.5, 0.1099], ["Si", 0.8333, 0.8333, 0.1099], ["Si", 0.6667, 1.0, 0.1099], ["Si", 0.8333, 0.3333, 0.1099], ["Si", 0.0, 0.6667, 0.1099], ["Si", 0.0, 0.1667, 0.1099], ["C", 0.1667, 0.6667, 0.1237], ["C", 0.3333, 0.0, 0.1237], ["C", 0.1667, 0.1667, 0.1237], ["C", 0.3333, 0.5, 0.1237], ["C", 0.5, 0.8333, 0.1237], ["C", 0.5, 0.3333, 0.1237], ["C", 0.6667, 0.6667, 0.1237], ["C", 0.8333, 0.0, 0.1237], ["C", 0.6667, 0.1667, 0.1237], ["C", 0.8333, 0.5, 0.1237], ["C", 0.0, 0.8333, 0.1237], ["C", 0.0, 0.3333, 0.1237], ["Si", 0.1667, 0.6667, 0.1648], ["Si", 0.3333, 0.0, 0.1648], ["Si", 0.1667, 0.1667, 0.1648], ["Si", 0.3333, 0.5, 0.1648], ["Si", 0.5, 0.8333, 0.1648], ["Si", 0.5, 0.3333, 0.1648], ["Si", 0.6667, 0.6667, 0.1648], ["Si", 0.8333, 0.0, 0.1648], ["Si", 0.6667, 0.1667, 0.1648], ["Si", 0.8333, 0.5, 0.1648], ["Si", 0.0, 0.8333, 0.1648], ["Si", 0.0, 0.3333, 0.1648], ["C", 1.0, 0.5, 0.1785], ["C", 0.1667, 0.8333, 0.1785], ["C", 0.0, 0.0, 0.1785], ["C", 0.1667, 0.3333, 0.1785], ["C", 0.3333, 0.6667, 0.1785], ["C", 0.3333, 0.1667, 0.1785], ["C", 0.5, 0.5, 0.1785], ["C", 0.6667, 0.8333, 0.1785], ["C", 0.5, 1.0, 0.1785], ["C", 0.6667, 0.3333, 0.1785], ["C", 0.8333, 0.6667, 0.1785], ["C", 0.8333, 0.1667, 0.1785], ["Si", 1.0, 0.5, 0.2198], ["Si", 0.1667, 0.8333, 0.2198], ["Si", 0.0, 0.0, 0.2198], ["Si", 0.1667, 0.3333, 0.2198], ["Si", 0.3333, 0.6667, 0.2198], ["Si", 0.3333, 0.1667, 0.2198], ["Si", 0.5, 0.5, 0.2198], ["Si", 0.6667, 0.8333, 0.2198], ["Si", 0.5, 1.0, 0.2198], ["Si", 0.6667, 0.3333, 0.2198], ["Si", 0.8333, 0.6667, 0.2198], ["Si", 0.8333, 0.1667, 0.2198], ["C", 0.1667, 0.6667, 0.2335], ["C", 0.3333, 0.0, 0.2335], ["C", 0.1667, 0.1667, 0.2335], ["C", 0.3333, 0.5, 0.2335], ["C", 0.5, 0.8333, 0.2335], ["C", 0.5, 0.3333, 0.2335], ["C", 0.6667, 0.6667, 0.2335], ["C", 0.8333, 0.0, 0.2335], ["C", 0.6667, 0.1667, 0.2335], ["C", 0.8333, 0.5, 0.2335], ["C", 0.0, 0.8333, 0.2335], ["C", 0.0, 0.3333, 0.2335], ["H", 0.1667, 0.6667, 0.2569], ["H", 0.3333, 0.0, 0.2569], ["H", 0.1667, 0.1667, 0.2569], ["H", 0.3333, 0.5, 0.2569], ["H", 0.5, 0.8333, 0.2569], ["H", 0.5, 0.3333, 0.2569], ["H", 0.6667, 0.6667, 0.2569], ["H", 0.8333, 0.0, 0.2569], ["H", 0.6667, 0.1667, 0.2569], ["H", 0.8333, 0.5, 0.2569], ["H", 0.0, 0.8333, 0.2569], ["H", 0.0, 0.3333, 0.2569], ["O", 0.1536, 0.8342, 0.6312], ["Si", 0.8498, 0.0244, 0.646], ["O", 0.4891, 0.7299, 0.9192], ["O", 0.2241, 0.7215, 0.9225], ["O", 0.6355, 0.3923, 0.7917], ["O", 0.0694, 0.5962, 0.8333], ["O", 0.6582, 0.8452, 0.8502], ["O", 0.7327, 0.5068, 0.6723], ["O", 0.253, 0.2483, 0.6785], ["O", 0.7101, 0.1662, 0.8923], ["O", 0.5951, 0.8782, 0.7814], ["O", 0.4497, 0.4131, 0.9128], ["O", 0.3553, 0.8225, 0.8294], ["Si", 0.1708, 0.1711, 0.9528], ["O", 0.6075, 0.612, 0.8099], ["Si", 0.8584, 0.2433, 0.8726], ["O", 0.2004, 0.006, 0.7604], ["O", 0.5163, 0.0212, 0.6345], ["Si", 0.4884, 0.3841, 0.7312], ["O", 0.4564, 0.7831, 0.6992], ["O", 0.1662, 0.3111, 0.966], ["Si", 0.3241, 0.6512, 0.9315], ["O", 0.2516, 0.5973, 0.8685], ["O", 0.6533, 0.299, 0.6335], ["Si", 0.3259, 0.8118, 0.7091], ["Si", 0.0578, 0.5144, 0.7291], ["Si", 0.5815, 0.5099, 0.6694], ["O", 0.3681, 0.1738, 0.884], ["O", 0.5129, 0.4677, 0.6359], ["O", 0.4957, 0.4963, 0.9669], ["O", 0.8999, 0.8674, 0.8753], ["Si", 0.0879, 0.91, 0.7864], ["Hf", 0.5641, 0.2425, 0.8703], ["O", 0.1581, 0.9846, 0.6769], ["Hf", 0.5364, 0.7465, 0.8152], ["O", 0.9815, 0.3958, 0.7014], ["O", 0.8354, 0.1201, 0.796], ["Si", 0.7213, 0.0303, 0.7687], ["O", 0.1177, 0.2393, 0.7762], ["Si", 0.4269, 0.6682, 0.6724], ["O", 0.5804, 0.4125, 0.8501], ["Si", 0.2412, 0.6471, 0.8356], ["O", 0.8255, 0.1902, 0.9624], ["Si", 0.1854, 0.445, 0.8861], ["O", 0.4319, 0.0307, 0.7846], ["O", 0.351, 0.3958, 0.7437], ["O", 0.518, 0.0265, 0.962], ["Si", 0.3153, 0.2797, 0.8971], ["O", 0.1922, 0.9251, 0.8145], ["Si", 0.1803, 0.3367, 0.7468], ["O", 0.0154, 0.5594, 0.9619], ["Si", 0.7935, 0.9394, 0.8716], ["O", 0.3834, 0.6852, 0.638], ["O", 0.026, 0.0256, 0.9646], ["Si", 0.3708, 0.0578, 0.7536], ["O", 0.7963, 0.6313, 0.9646], ["O", 0.6476, 0.3345, 0.9128], ["O", 0.9932, 0.9828, 0.7979], ["O", 0.4552, 0.2218, 0.7411], ["Hf", 0.6711, 0.1852, 0.9382], ["O", 0.3808, 0.9485, 0.7304], ["O", 0.7452, 0.9378, 0.9061], ["O", 0.9838, 0.0101, 0.6321], ["Si", 0.2946, 0.1365, 0.666], ["Si", 0.5828, 0.1615, 0.6568], ["O", 0.1738, 0.681, 0.7219], ["Hf", 0.8338, 0.1773, 0.7107], ["O", 0.6927, 0.1218, 0.7445], ["O", 0.3316, 0.6558, 0.9663], ["O", 0.8392, 0.1589, 0.6311], ["O", 0.9582, 0.506, 0.6358], ["Si", 0.9079, 0.5356, 0.8464], ["O", 0.3157, 0.1728, 0.9658], ["Si", 0.6583, 0.7979, 0.9268], ["O", 0.1511, 0.4706, 0.7504], ["Si", 0.8839, 0.7353, 0.8956], ["O", 0.177, 0.1768, 0.9182], ["O", 0.238, 0.4888, 0.9192], ["O", 0.3095, 0.1505, 0.6311], ["O", 0.9704, 0.7515, 0.7751], ["O", 0.6823, 0.8326, 0.9614], ["Hf", 0.1314, 0.3304, 0.6766], ["O", 0.9985, 0.756, 0.9207], ["O", 0.8594, 0.0244, 0.7511], ["O", 0.703, 0.8779, 0.6346], ["Hf", 0.8026, 0.5519, 0.7679], ["O", 0.0757, 0.2415, 0.72], ["Si", 0.1441, 0.8361, 0.6659], ["O", 0.145, 0.3388, 0.6335], ["O", 0.4954, 0.4066, 0.6964], ["O", 0.286, 0.838, 0.6769], ["O", 0.6565, 0.3322, 0.9659], ["O", 0.4766, 0.0931, 0.8395], ["Si", 0.8818, 0.5852, 0.654], ["O", 0.4495, 0.1544, 0.6753], ["O", 0.8763, 0.1091, 0.861], ["O", 0.6442, 0.5173, 0.7418], ["Si", 0.3641, 0.9751, 0.817], ["O", 0.8924, 0.0797, 0.6794], ["O", 0.8258, 0.5746, 0.8214], ["Si", 0.0933, 0.7131, 0.9423], ["O", 0.885, 0.6081, 0.8758], ["O", 0.8446, 0.6781, 0.6311], ["Hf", 0.6241, 0.48, 0.9382], ["O", 0.0091, 0.361, 0.8872], ["O", 0.5735, 0.657, 0.674], ["Si", 0.6426, 0.4865, 0.8193], ["O", 0.695, 0.1696, 0.6815], ["O", 0.1677, 0.8433, 0.9657], ["O", 0.2444, 0.3426, 0.8735], ["O", 0.9146, 0.4858, 0.7467], ["O", 0.8233, 0.3546, 0.852], ["O", 0.9992, 0.6952, 0.6772], ["Si", 0.9638, 0.0973, 0.781], ["O", 0.2825, 0.5251, 0.6838], ["O", 0.7231, 0.6865, 0.9139], ["O", 0.3253, 0.5911, 0.815]]}, "structure_after_r2scan": {"lattice_angstrom": [[9.228, 5.328, 0.0], [-9.228, 5.328, 0.0], [0.0, 0.0, 45.825]], "sites_fractional": [["Si", 0.9918, 0.4996, 0.5996], ["Si", 0.1662, 0.8327, 0.5968], ["Si", 0.9988, 0.001, 0.5962], ["Si", 0.1627, 0.3339, 0.5986], ["Si", 0.3437, 0.6682, 0.6022], ["Si", 0.3269, 0.1629, 0.5965], ["Si", 0.5022, 0.4922, 0.6005], ["Si", 0.6706, 0.838, 0.5982], ["Si", 0.5022, 0.002, 0.5983], ["Si", 0.6616, 0.3248, 0.5974], ["Si", 0.834, 0.6687, 0.5961], ["Si", 0.8336, 0.1661, 0.5956], ["C", 0.1688, 0.6633, 0.5871], ["C", 0.3337, 0.9987, 0.5841], ["C", 0.164, 0.1684, 0.5836], ["C", 0.3366, 0.4994, 0.587], ["C", 0.5011, 0.8341, 0.5857], ["C", 0.4976, 0.3289, 0.5843], ["C", 0.6639, 0.6658, 0.5857], ["C", 0.8332, 0.9996, 0.5822], ["C", 0.6667, 0.1645, 0.5831], ["C", 0.8279, 0.4973, 0.5841], ["C", 0.001, 0.8347, 0.5832], ["C", 0.9983, 0.337, 0.5846], ["Si", 0.1676, 0.6652, 0.5443], ["Si", 0.3337, 0.9997, 0.543], ["Si", 0.1659, 0.1672, 0.5428], ["Si", 0.3343, 0.5002, 0.5444], ["Si", 0.4999, 0.8333, 0.5438], ["Si", 0.4996, 0.3329, 0.5432], ["Si", 0.6653, 0.6662, 0.5436], ["Si", 0.833, 0.9996, 0.5422], ["Si", 0.6664, 0.1661, 0.5426], ["Si", 0.8322, 0.4988, 0.543], ["Si", 0.0003, 0.834, 0.5425], ["Si", 0.9998, 0.3346, 0.5433], ["C", 0.1667, 0.5, 0.5295], ["C", 0.3333, 0.8333, 0.5295], ["C", 0.1667, 1.0, 0.5295], ["C", 0.3333, 0.3333, 0.5295], ["C", 0.5, 0.6667, 0.5295], ["C", 0.5, 0.1667, 0.5295], ["C", 0.6667, 0.5, 0.5295], ["C", 0.8333, 0.8333, 0.5295], ["C", 0.6667, 1.0, 0.5295], ["C", 0.8333, 0.3333, 0.5295], ["C", 0.0, 0.6667, 0.5295], ["C", 0.0, 0.1667, 0.5295], ["Si", 0.1667, 0.5, 0.4881], ["Si", 0.3333, 0.8333, 0.4881], ["Si", 0.1667, 1.0, 0.4881], ["Si", 0.3333, 0.3333, 0.4881], ["Si", 0.5, 0.6667, 0.4881], ["Si", 0.5, 0.1667, 0.4881], ["Si", 0.6667, 0.5, 0.4881], ["Si", 0.8333, 0.8333, 0.4881], ["Si", 0.6667, 1.0, 0.4881], ["Si", 0.8333, 0.3333, 0.4881], ["Si", 0.0, 0.6667, 0.4881], ["Si", 0.0, 0.1667, 0.4881], ["C", 0.1667, 0.6667, 0.4744], ["C", 0.3333, 0.0, 0.4744], ["C", 0.1667, 0.1667, 0.4744], ["C", 0.3333, 0.5, 0.4744], ["C", 0.5, 0.8333, 0.4744], ["C", 0.5, 0.3333, 0.4744], ["C", 0.6667, 0.6667, 0.4744], ["C", 0.8333, 0.0, 0.4744], ["C", 0.6667, 0.1667, 0.4744], ["C", 0.8333, 0.5, 0.4744], ["C", 0.0, 0.8333, 0.4744], ["C", 0.0, 0.3333, 0.4744], ["Si", 0.1667, 0.6667, 0.4332], ["Si", 0.3333, 0.0, 0.4332], ["Si", 0.1667, 0.1667, 0.4332], ["Si", 0.3333, 0.5, 0.4332], ["Si", 0.5, 0.8333, 0.4332], ["Si", 0.5, 0.3333, 0.4332], ["Si", 0.6667, 0.6667, 0.4332], ["Si", 0.8333, 0.0, 0.4332], ["Si", 0.6667, 0.1667, 0.4332], ["Si", 0.8333, 0.5, 0.4332], ["Si", 0.0, 0.8333, 0.4332], ["Si", 0.0, 0.3333, 0.4332], ["C", 1.0, 0.5, 0.4196], ["C", 0.1667, 0.8333, 0.4196], ["C", 0.0, 0.0, 0.4196], ["C", 0.1667, 0.3333, 0.4196], ["C", 0.3333, 0.6667, 0.4196], ["C", 0.3333, 0.1667, 0.4196], ["C", 0.5, 0.5, 0.4196], ["C", 0.6667, 0.8333, 0.4196], ["C", 0.5, 1.0, 0.4196], ["C", 0.6667, 0.3333, 0.4196], ["C", 0.8333, 0.6667, 0.4196], ["C", 0.8333, 0.1667, 0.4196], ["Si", 1.0, 0.5, 0.3782], ["Si", 0.1667, 0.8333, 0.3782], ["Si", 0.0, 0.0, 0.3782], ["Si", 0.1667, 0.3333, 0.3782], ["Si", 0.3333, 0.6667, 0.3782], ["Si", 0.3333, 0.1667, 0.3782], ["Si", 0.5, 0.5, 0.3782], ["Si", 0.6667, 0.8333, 0.3782], ["Si", 0.5, 1.0, 0.3782], ["Si", 0.6667, 0.3333, 0.3782], ["Si", 0.8333, 0.6667, 0.3782], ["Si", 0.8333, 0.1667, 0.3782], ["C", 0.1667, 0.6667, 0.3645], ["C", 0.3333, 0.0, 0.3645], ["C", 0.1667, 0.1667, 0.3645], ["C", 0.3333, 0.5, 0.3645], ["C", 0.5, 0.8333, 0.3645], ["C", 0.5, 0.3333, 0.3645], ["C", 0.6667, 0.6667, 0.3645], ["C", 0.8333, 0.0, 0.3645], ["C", 0.6667, 0.1667, 0.3645], ["C", 0.8333, 0.5, 0.3645], ["C", 0.0, 0.8333, 0.3645], ["C", 0.0, 0.3333, 0.3645], ["H", 0.1667, 0.6667, 0.3411], ["H", 0.3333, 0.0, 0.3411], ["H", 0.1667, 0.1667, 0.3411], ["H", 0.3333, 0.5, 0.3411], ["H", 0.5, 0.8333, 0.3411], ["H", 0.5, 0.3333, 0.3411], ["H", 0.6667, 0.6667, 0.3411], ["H", 0.8333, 0.0, 0.3411], ["H", 0.6667, 0.1667, 0.3411], ["H", 0.8333, 0.5, 0.3411], ["H", 0.0, 0.8333, 0.3411], ["H", 0.0, 0.3333, 0.3411], ["Si", 0.0038, 0.5108, 0.9981], ["Si", 0.1678, 0.8358, 0.0008], ["Si", 0.002, 0.0006, 0.0003], ["Si", 0.1669, 0.3313, 0.0012], ["Si", 0.3341, 0.6648, 0.0012], ["Si", 0.3329, 0.1678, 0.0016], ["Si", 0.4984, 0.4994, 0.0014], ["Si", 0.6691, 0.8312, 0.9978], ["Si", 0.5022, 0.002, 0.9985], ["Si", 0.6664, 0.3326, 0.0023], ["Si", 0.8253, 0.6589, 0.9989], ["Si", 0.8352, 0.1718, 0.9988], ["C", 0.1693, 0.6697, 0.014], ["C", 0.3359, 0.0014, 0.0133], ["C", 0.166, 0.1654, 0.0156], ["C", 0.332, 0.4985, 0.0146], ["C", 0.5031, 0.8347, 0.0119], ["C", 0.5001, 0.3332, 0.0147], ["C", 0.6657, 0.6678, 0.0139], ["C", 0.8335, 0.0016, 0.0117], ["C", 0.6674, 0.1659, 0.0139], ["C", 0.8348, 0.4995, 0.0138], ["C", 0.9963, 0.8302, 0.0127], ["C", 0.0017, 0.3393, 0.0119], ["Si", 0.1666, 0.6666, 0.055], ["Si", 0.3341, 0.0002, 0.0548], ["Si", 0.1665, 0.1662, 0.0557], ["Si", 0.3329, 0.4994, 0.0553], ["Si", 0.5012, 0.834, 0.0542], ["Si", 0.4998, 0.3332, 0.0555], ["Si", 0.6667, 0.6674, 0.0548], ["Si", 0.833, 0.0, 0.0541], ["Si", 0.6667, 0.1661, 0.055], ["Si", 0.8342, 0.5001, 0.0549], ["Si", 0.9986, 0.8324, 0.0544], ["Si", 1.0, 0.3349, 0.0542], ["C", 0.1667, 0.5, 0.0686], ["C", 0.3333, 0.8333, 0.0686], ["C", 0.1667, 1.0, 0.0686], ["C", 0.3333, 0.3333, 0.0686], ["C", 0.5, 0.6667, 0.0686], ["C", 0.5, 0.1667, 0.0686], ["C", 0.6667, 0.5, 0.0686], ["C", 0.8333, 0.8333, 0.0686], ["C", 0.6667, 1.0, 0.0686], ["C", 0.8333, 0.3333, 0.0686], ["C", 0.0, 0.6667, 0.0686], ["C", 0.0, 0.1667, 0.0686], ["Si", 0.1667, 0.5, 0.1099], ["Si", 0.3333, 0.8333, 0.1099], ["Si", 0.1667, 1.0, 0.1099], ["Si", 0.3333, 0.3333, 0.1099], ["Si", 0.5, 0.6667, 0.1099], ["Si", 0.5, 0.1667, 0.1099], ["Si", 0.6667, 0.5, 0.1099], ["Si", 0.8333, 0.8333, 0.1099], ["Si", 0.6667, 1.0, 0.1099], ["Si", 0.8333, 0.3333, 0.1099], ["Si", 0.0, 0.6667, 0.1099], ["Si", 0.0, 0.1667, 0.1099], ["C", 0.1667, 0.6667, 0.1237], ["C", 0.3333, 0.0, 0.1237], ["C", 0.1667, 0.1667, 0.1237], ["C", 0.3333, 0.5, 0.1237], ["C", 0.5, 0.8333, 0.1237], ["C", 0.5, 0.3333, 0.1237], ["C", 0.6667, 0.6667, 0.1237], ["C", 0.8333, 0.0, 0.1237], ["C", 0.6667, 0.1667, 0.1237], ["C", 0.8333, 0.5, 0.1237], ["C", 0.0, 0.8333, 0.1237], ["C", 0.0, 0.3333, 0.1237], ["Si", 0.1667, 0.6667, 0.1648], ["Si", 0.3333, 0.0, 0.1648], ["Si", 0.1667, 0.1667, 0.1648], ["Si", 0.3333, 0.5, 0.1648], ["Si", 0.5, 0.8333, 0.1648], ["Si", 0.5, 0.3333, 0.1648], ["Si", 0.6667, 0.6667, 0.1648], ["Si", 0.8333, 0.0, 0.1648], ["Si", 0.6667, 0.1667, 0.1648], ["Si", 0.8333, 0.5, 0.1648], ["Si", 0.0, 0.8333, 0.1648], ["Si", 0.0, 0.3333, 0.1648], ["C", 1.0, 0.5, 0.1785], ["C", 0.1667, 0.8333, 0.1785], ["C", 0.0, 0.0, 0.1785], ["C", 0.1667, 0.3333, 0.1785], ["C", 0.3333, 0.6667, 0.1785], ["C", 0.3333, 0.1667, 0.1785], ["C", 0.5, 0.5, 0.1785], ["C", 0.6667, 0.8333, 0.1785], ["C", 0.5, 1.0, 0.1785], ["C", 0.6667, 0.3333, 0.1785], ["C", 0.8333, 0.6667, 0.1785], ["C", 0.8333, 0.1667, 0.1785], ["Si", 1.0, 0.5, 0.2198], ["Si", 0.1667, 0.8333, 0.2198], ["Si", 0.0, 0.0, 0.2198], ["Si", 0.1667, 0.3333, 0.2198], ["Si", 0.3333, 0.6667, 0.2198], ["Si", 0.3333, 0.1667, 0.2198], ["Si", 0.5, 0.5, 0.2198], ["Si", 0.6667, 0.8333, 0.2198], ["Si", 0.5, 1.0, 0.2198], ["Si", 0.6667, 0.3333, 0.2198], ["Si", 0.8333, 0.6667, 0.2198], ["Si", 0.8333, 0.1667, 0.2198], ["C", 0.1667, 0.6667, 0.2335], ["C", 0.3333, 0.0, 0.2335], ["C", 0.1667, 0.1667, 0.2335], ["C", 0.3333, 0.5, 0.2335], ["C", 0.5, 0.8333, 0.2335], ["C", 0.5, 0.3333, 0.2335], ["C", 0.6667, 0.6667, 0.2335], ["C", 0.8333, 0.0, 0.2335], ["C", 0.6667, 0.1667, 0.2335], ["C", 0.8333, 0.5, 0.2335], ["C", 0.0, 0.8333, 0.2335], ["C", 0.0, 0.3333, 0.2335], ["H", 0.1667, 0.6667, 0.2569], ["H", 0.3333, 0.0, 0.2569], ["H", 0.1667, 0.1667, 0.2569], ["H", 0.3333, 0.5, 0.2569], ["H", 0.5, 0.8333, 0.2569], ["H", 0.5, 0.3333, 0.2569], ["H", 0.6667, 0.6667, 0.2569], ["H", 0.8333, 0.0, 0.2569], ["H", 0.6667, 0.1667, 0.2569], ["H", 0.8333, 0.5, 0.2569], ["H", 0.0, 0.8333, 0.2569], ["H", 0.0, 0.3333, 0.2569], ["O", 0.1567, 0.8311, 0.6317], ["Si", 0.8432, 0.0142, 0.6454], ["O", 0.4896, 0.7184, 0.9188], ["O", 0.2247, 0.7107, 0.9222], ["O", 0.6467, 0.3749, 0.7907], ["O", 0.0743, 0.58, 0.8335], ["O", 0.6611, 0.8254, 0.8497], ["O", 0.7332, 0.5015, 0.6721], ["O", 0.2505, 0.2427, 0.6798], ["O", 0.7133, 0.153, 0.8933], ["O", 0.5945, 0.8467, 0.781], ["O", 0.4518, 0.4004, 0.9124], ["O", 0.3675, 0.8002, 0.8283], ["Si", 0.1702, 0.1662, 0.9529], ["O", 0.6122, 0.5896, 0.8092], ["Si", 0.8603, 0.2279, 0.8733], ["O", 0.2065, 0.9923, 0.7629], ["O", 0.5155, 0.0182, 0.6341], ["Si", 0.4831, 0.3719, 0.7313], ["O", 0.462, 0.7818, 0.6985], ["O", 0.1646, 0.3057, 0.9659], ["Si", 0.3253, 0.6414, 0.9316], ["O", 0.2542, 0.583, 0.869], ["O", 0.6496, 0.2972, 0.6329], ["Si", 0.3304, 0.8061, 0.7097], ["Si", 0.0595, 0.5061, 0.7289], ["Si", 0.5818, 0.5042, 0.6694], ["O", 0.3673, 0.1587, 0.8839], ["O", 0.5124, 0.4658, 0.636], ["O", 0.4962, 0.4915, 0.9663], ["O", 0.902, 0.8529, 0.8751], ["Si", 0.0972, 0.8945, 0.7893], ["Hf", 0.5639, 0.2238, 0.8713], ["O", 0.156, 0.9792, 0.677], ["Hf", 0.5367, 0.7209, 0.8154], ["O", 0.9893, 0.3961, 0.6999], ["O", 0.8364, 0.0921, 0.7961], ["Si", 0.7335, 0.9901, 0.7683], ["O", 0.1132, 0.2162, 0.7757], ["Si", 0.4325, 0.6667, 0.6718], ["O", 0.5806, 0.3873, 0.849], ["Si", 0.2452, 0.6267, 0.8356], ["O", 0.8281, 0.1863, 0.9629], ["Si", 0.1878, 0.4312, 0.8868], ["O", 0.4424, 0.0215, 0.7855], ["O", 0.3378, 0.3738, 0.7419], ["O", 0.5184, 0.0191, 0.9623], ["Si", 0.3166, 0.2666, 0.897], ["O", 0.2031, 0.8976, 0.8157], ["Si", 0.1667, 0.313, 0.7464], ["O", 0.0164, 0.5518, 0.9621], ["Si", 0.7944, 0.9231, 0.8714], ["O", 0.3855, 0.6823, 0.6378], ["O", 0.0257, 0.0209, 0.9646], ["Si", 0.3762, 0.0482, 0.755], ["O", 0.795, 0.6246, 0.9645], ["O", 0.6473, 0.3222, 0.9128], ["O", 0.0189, 0.9772, 0.8043], ["O", 0.4562, 0.2117, 0.7418], ["Hf", 0.6724, 0.1762, 0.9391], ["O", 0.3871, 0.9418, 0.7312], ["O", 0.7459, 0.9232, 0.9056], ["O", 0.9812, 0.0063, 0.6319], ["Si", 0.2906, 0.1319, 0.666], ["Si", 0.5792, 0.1596, 0.6557], ["O", 0.1832, 0.672, 0.7233], ["Hf", 0.8319, 0.1729, 0.7079], ["O", 0.712, 0.0815, 0.7428], ["O", 0.3346, 0.6525, 0.9662], ["O", 0.8362, 0.1518, 0.6311], ["O", 0.9578, 0.5017, 0.6355], ["Si", 0.9127, 0.5199, 0.8467], ["O", 0.3156, 0.1691, 0.9658], ["Si", 0.6586, 0.7856, 0.9268], ["O", 0.1391, 0.4484, 0.7508], ["Si", 0.8842, 0.7206, 0.8955], ["O", 0.1776, 0.1683, 0.9182], ["O", 0.24, 0.4779, 0.9198], ["O", 0.3038, 0.1499, 0.6311], ["O", 0.9728, 0.7412, 0.777], ["O", 0.6813, 0.8255, 0.9612], ["Hf", 0.1359, 0.332, 0.6762], ["O", 0.998, 0.7422, 0.9206], ["O", 0.8674, 0.9639, 0.7571], ["O", 0.6982, 0.8688, 0.6339], ["Hf", 0.8021, 0.5452, 0.7674], ["O", 0.0588, 0.2227, 0.7194], ["Si", 0.1442, 0.8313, 0.6663], ["O", 0.1452, 0.3359, 0.6337], ["O", 0.4974, 0.399, 0.6964], ["O", 0.2841, 0.8318, 0.6781], ["O", 0.6569, 0.3244, 0.966], ["O", 0.4838, 0.0686, 0.8414], ["Si", 0.8825, 0.5812, 0.6539], ["O", 0.4453, 0.1482, 0.6746], ["O", 0.8751, 0.0929, 0.8609], ["O", 0.6351, 0.5071, 0.7431], ["Si", 0.3762, 0.9556, 0.8177], ["O", 0.8741, 0.0583, 0.6794], ["O", 0.8295, 0.5562, 0.8217], ["Si", 0.0955, 0.7041, 0.9424], ["O", 0.8867, 0.5932, 0.8759], ["O", 0.8461, 0.6755, 0.6313], ["Hf", 0.6242, 0.4689, 0.9387], ["O", 0.0114, 0.3441, 0.8879], ["O", 0.5775, 0.6529, 0.6744], ["Si", 0.6477, 0.4644, 0.8187], ["O", 0.6931, 0.1737, 0.6805], ["O", 0.1697, 0.8362, 0.9653], ["O", 0.2472, 0.3307, 0.8734], ["O", 0.9134, 0.4822, 0.7448], ["O", 0.8284, 0.3396, 0.8524], ["O", 0.9997, 0.6894, 0.6773], ["Si", 0.9699, 0.0685, 0.7843], ["O", 0.2899, 0.5227, 0.6837], ["O", 0.723, 0.6738, 0.9135], ["O", 0.3249, 0.5632, 0.8157]]}, "definitions": "The barrier for holes is the channel's valence edge less the insulator's, and that for electrons is the insulator's conduction edge less the channel's. By our own rule, the glass's valence edge passes over one filled level for every 20 anions, which in oxides usually puts it 0.2 to 0.7 eV under the highest, and with nitrogen can put it further. Its conduction edge passes over up to as many empty levels that are spread over fewer than ten atoms.", "run_times": ["r²SCAN and HSE06 on the channel's crystal (8 atoms): 8 s on 16 vCPUs (Intel Xeon).", "melt, quench and vibrations of the glass with PET-MAD, 6 runs (105 atoms): 878 to 936 s each on 4 vCPUs (Intel Xeon).", "r²SCAN relaxation of the glass in the DFT code, 6 runs (105 atoms): 92 to 231 s each on 16 vCPUs (AMD EPYC, Intel Xeon).", "levels of the glass in the DFT code, once with HSE06 and twice with dielectric-dependent PBE0, 6 runs (105 atoms): 227 to 608 s each on 16 vCPUs (AMD EPYC, Intel Xeon).", "melt and quench of the insulator on the channel with PET-MAD, 10 runs (285 atoms): 729 to 2,213 s each on 16 vCPUs (AMD EPYC, Intel Xeon).", "r²SCAN relaxation of the stack in the DFT code, 10 runs (381 atoms): 164 to 324 s each on 16 vCPUs (AMD EPYC, Intel Xeon)."]}